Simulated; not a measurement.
{"formula": "Cs2CO3", "space_group": "P2_1/c", "property": "relaxed structure and ground state", "method": {"name": "BEEF-vdW", "program": "VASP 6.6.1", "in_general": "The crystal is relaxed with density functional theory in VASP, a plane-wave PAW code, using BEEF-vdW, a nonlocal van der Waals functional that was trained on molecules, solids and surfaces, with spin. DFT starts from a learned potential's guess (PET-MAD or PET-OMat) where that lies near the starting structure, and from the starting structure too where the guess goes far. A few collinear magnetic orders are tried wherever a moment survives, and the relaxation keeps the starting symmetry unless such an order lowers it. All this is at 0 K, for perfectly ordered crystals, without zero-point energy, spin–orbit coupling or a Hubbard U. VASP gives the energies, forces and stresses, and our own optimiser moves the atoms and the cell, with the stress corrected for the finite cutoff."}, "structure": {"cell": {"a": 6.276, "b": 10.365, "c": 8.521, "beta": 96.34}, "sites": [["Cs", "4e", 0.2442, 0.1964, 0.4835], ["Cs", "4e", 0.2539, 0.5888, 0.3363], ["C", "4e", 0.2643, 0.5719, 0.7402], ["O", "4e", 0.1213, 0.6096, 0.8298], ["O", "4e", 0.2466, 0.0414, 0.1725], ["O", "4e", 0.4262, 0.6459, 0.7173]], "relaxed_in": "BEEF-vdW", "starting_structure": "a calculated one from the Materials Project", "before_relaxation": {"space_group": "P2_1/c", "cell": {"a": 6.166, "b": 10.399, "c": 7.989, "beta": 97.02}, "sites": [["Cs", "4e", 0.2385, 0.2163, 0.4773], ["Cs", "4e", 0.2582, 0.5834, 0.3183], ["C", "4e", 0.2542, 0.5803, 0.7367], ["O", "4e", 0.0982, 0.6262, 0.8141], ["O", "4e", 0.2415, 0.0364, 0.1774], ["O", "4e", 0.4234, 0.6504, 0.7154]]}}, "values": {"volume_Å3_per_atom": 22.95, "density_g_per_cm3": 3.93, "formation_energy_eV_per_atom": -1.78, "band_gap_eV": 3.15, "least_direct_gap_eV": 3.15, "magnetic_order": "none"}, "notes_on_the_results": {"notes": ["Relaxed Cs₂CO₃: space group P2_1/c, 24 atoms in the primitive cell, 22.95 Å³ per atom, 3.93 g/cm³", "Neighbours: Cs1 has 7 O at 3.07 to 3.88 Å [1 more O at 4.22 Å]. Cs2 has 8 O at 3.16 to 3.36 Å and 1 C at 3.44 Å [3 more C at 3.57 to 3.65 Å]. C has 3 O (2 at 1.30 and 1 at 1.31 Å) and 5 Cs at 3.44 to 3.65 Å. O1 has 1 C at 1.30 Å and 5 Cs at 3.07 to 3.88 Å. O2 has 1 C at 1.31 Å and 5 Cs at 3.10 to 3.18 Å. O3 has 1 C at 1.30 Å and 5 Cs at 3.14 to 3.36 Å.", "DFT ends in this structure both from the starting structure and from a learned potential's guess.", "Formation energy: −1.780 eV per atom, from bcc Cs (space group Im-3m), graphite (space group P6_3/mmc) and O₂ molecules.", "Magnetism: no moments survive from a start with parallel spins.", "Band gap (BEEF-vdW): 3.15 eV, direct, at Γ. The valence bands are as high at a point near k = (0.13, 0.03, −0.22), to within 0.01 eV. Here k is in the reciprocal axes of the conventional cell."]}, "run_times": {"this_calculation": ["The learned potential PET-MAD, first guess at the structure, which DFT may not use (24 atoms): 13 s on 4 vCPUs (Intel Xeon).", "VASP, BEEF-vdW single point, 3 runs (24 atoms): from 58 s (12 k-points, spin-polarised, light settings) to 2.4 min (45 k-points) on 32 vCPUs, summing to 4.7 min.", "The learned potential PET-OMat, finite-difference Hessian to precondition DFT's relaxation, 3 runs (24 atoms): 9 to 16 s each on 4 vCPUs, summing to 39 s.", "VASP, BEEF-vdW relaxation, 3 runs (24 atoms): from 3.4 min (6 k-points, 3 steps) to 21 min (12 k-points, 18 steps) on 32 vCPUs, summing to 35 min.", "VASP, BEEF-vdW single point with band energies (24 atoms, 20 k-points, bands at 95 k-points): 9.5 min on 32 vCPUs (AMD EPYC).", "Together these used 26 vCPU-hours."]}}